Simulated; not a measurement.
{"formula": "Rb2TlSb", "space_group": "P2_1/m", "property": "spin–orbit splittings at the band edges", "method": {"name": "r²SCAN with spin–orbit coupling", "program": "dft", "known_error": "In our tests on 11 semiconductors with no atom heavier than tellurium, r²SCAN's split-off energies were typically 5% under the measured ones (in Carrier and Wei, arXiv:cond-mat/0403409), while its gaps are usually too narrow, and its spin splittings have had only one test against measurement (Sakano et al., arXiv:1205.3005)."}, "notes": ["The bands, and so the gap, were made self-consistent with spin–orbit coupling, with no atom moved.", "The crystal has an inversion, which with time reversal keeps every level twofold, so no band's spins are split.", "Coordinates of k are in the reciprocal axes of the conventional cell.", "The remaining notes are on the crystal's structure and ground state.", "Without spin–orbit coupling, a narrow gap in r²SCAN+rVV10 of a compound of Sb, Te, Hg or Tl can be too wide as well as too narrow."], "structure": {"cell": {"a": 7.374, "b": 4.733, "c": 10.482, "beta": 109.55}, "sites": [["Rb", "2e", 0.2119, 0.25, 0.4254], ["Rb", "2e", 0.7318, 0.25, 0.927], ["Tl", "2e", 0.643, 0.25, 0.2818], ["Sb", "2e", 0.1529, 0.25, 0.7834]], "relaxed_in": "r²SCAN+rVV10", "starting_structure": "a calculated one from the Alexandria database"}, "values": {"r²SCAN_gap_without_the_coupling_eV": 0.68, "r²SCAN_gap_with_the_coupling_eV": 0.62, "valence_top_at": "near k = (0.32, 0.02, −0.03)", "conduction_bottom_at": "near k = (0.29, 0, −0.21)", "valence_spin_splitting_meV": 0, "valence_spin_splitting_coefficient_α_eV_Å": 0, "conduction_spin_splitting_meV": 0, "conduction_spin_splitting_coefficient_α_eV_Å": 0}, "ground_state": {"method": "r²SCAN+rVV10", "program": "dft", "energy_above_hull_meV_per_atom": 0, "magnetic_order": "none"}, "notes_on_the_results": {"notes": ["Without the coupling, neither edge is a threefold level that lies clear of the other bands, so no split-off energy is given."]}, "run_times": {"this_property": ["r²SCAN single point, 2 runs (8 atoms): 7 s (36 k-points) and 14 s (120 k-points) on 4 vCPUs (AMD EPYC).", "r²SCAN single point with band energies (8 atoms, 80 k-points, bands at 136 k-points): 7 s on 16 vCPUs (AMD EPYC).", "r²SCAN single point with band energies, 2 runs (8 atoms, 80 k-points): 12 s (bands at 23 k-points) and 17 s (bands at 37 k-points) on 4 vCPUs (AMD EPYC).", "r²SCAN+SOC single point with band energies (8 atoms, 50 k-points, with a search for the band edges over many further k-points): 11 s on 16 vCPUs (AMD EPYC).", "Together these used 8.1 vCPU-minutes."]}}